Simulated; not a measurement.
{"step": "cyclo[C(CH3)CH2CH2CH2CH2]* → cyclo[C(CH3)CH2CH2CH2CH]* + H*", "face": "Pt(111)", "about": "Part of a network of reactions for the thermal atomic layer deposition of Pt on itself. The slab was cut from the crystal at rev-vdW-DF2's lattice (a = 3.954 Å), and is 6.8 Å thick, with its lowest 50% of atoms held. In rev-vdW-DF2's tests of this slab with Cl, CO and an adatom, a finer k-mesh than the energies' moved an energy of adsorption by up to 0.02 eV (1.5%), a wider cell (where the site was the same) by 0.03 eV (1.7%), and more held layers by 0.04 eV (2.7%), where the percentages are of those energies' mean size.", "method": "Plane-wave PAW DFT in our DFT code. rev-vdW-DF2 made the structures and vibrations, from starts that learned potentials proposed, and r²SCAN+rVV10, optB88-vdW and RPBE are single points on those structures. optB88-vdW is close kin to rev-vdW-DF2, so their agreement shows little, and RPBE has no dispersion, so it binds large fragments too weakly. A star marks what is adsorbed. Each fragment is alone in its cell on a clean face, where a film that grows is crowded and rough. Energies are electronic, with no zero-point energy unless they say so. The slab is Pt76, with its lowest 38 atoms held, in a cell of 1.29 nm² by 25 Å, with a dipole correction. Its k-mesh is 2×2 shifted for structures and 3×3 shifted for energies, which are extrapolated from a Gaussian smearing of 0.2 eV. Each energy had a search for lower electronic states. rev-vdW-DF2's also tested for a magnet, and the other methods have spin only where it found one. Wavenumbers are with the slab held still, so by the reduced mass the stretch of a bond to one of its atoms is too low, by up to about half where that atom is much the lighter. Reactants and products are each at their lowest found, and apart, from runs that aren't among those timed here. Atoms count as bonded within 1.22 times the sum of their covalent radii plus 0.1 Å, and hollows of different stacking aren't told apart.", "search": "The learned potential PET-MAD began 18 scans and 40 guesses with the bonds half made, and refined the lowest, which it also tried at 24 other places. Another learned potential climbed from 32 copies of the lowest tops. DFT tried 3 of the lowest paths, and a lower one may exist. Moves between sites and conformers are taken to be faster than the step. One calculator jumped between all these structures, which is the likely cause of any warning on its trajectory's energy.", "known_errors": ["Against 15 barriers of small molecules on Ru, Rh, Ir and NiAl, derived from measurements (three are those of functionals that match molecular beams, one of them RPBE), the mean absolute error was 0.41 eV (46% of the mean size) in rev-vdW-DF2, 0.50 (55%) in r²SCAN+rVV10, 0.35 (39%) in optB88-vdW and 0.16 (18%) in RPBE. On average rev-vdW-DF2 put the 7 from the gas 0.56 eV (77%) too low, the 5 splittings on the surface 0.29 eV (31%) too low and the 3 recombinations 0.28 eV (22%) too high. In rev-vdW-DF2, 29 differences between them of over 0.2 eV (0.87 on average) were 58% off, and 86% had the right sign. So rev-vdW-DF2 missed our pass mark (0.2 eV and 25%, with differences under 50% off and 85% right in sign). RPBE met it. Trends between faces are barely tested. No measured case had a halogen, a precursor or a large ligand, or was on Mo or a silicide.", "A random 162 steps were searched again on PET-MAD alone, about three times as hard and from another seed. In rev-vdW-DF2 its top was over 0.1 eV lower (about 14% of a typical barrier) in 24, and that much higher in 11. Only 10 of the lower ones were converged saddles that lead to the products, and those were at most 0.5 eV lower.", "As a test of the program alone, VASP made r²SCAN+rVV10 single points on the same structures for 1099 steps of smaller fragments without spin. Its barriers differed from our DFT code's by a mean 0.004 eV (0.6% of their mean size), and by at most 0.03."], "outcome": "The top is a saddle that was converged on DFT's forces, with a negative curvature along its mode. DFT relaxations from its two sides gave the structures before and after it. Those could stop at 0.05 eV/Å, so either may be a shelf and no true minimum.", "top_above_the_reactants_eV": {"rev-vdW-DF2": 0.52, "r²SCAN+rVV10": 0.47, "optB88-vdW": 0.62, "RPBE": 0.62, "range": "0.15 eV, 27% of their mean size (0.15 eV without RPBE)"}, "reaction_energy_eV": {"rev-vdW-DF2": -0.44, "r²SCAN+rVV10": -0.58, "optB88-vdW": -0.33, "RPBE": -0.29, "range": "0.29 eV, 71% of their mean size (0.25 eV without RPBE)", "signs": "agree"}, "rates": {"about": "By transition-state theory, at kT/h over the highest in free energy of the top and the two sides, with no tunnelling, diffusion or count of equivalent paths. Where two fragments meet, a constant is per site, and is to be multiplied by both coverages. The adsorbate's atoms vibrate harmonically on a rigid slab, with imaginary modes and those under 50 cm⁻¹ raised to that, which understates the entropy of what is loosely bound.", "°C": [200, 300, 400], "forward": {"rev-vdW-DF2_zero_point_change_to_the_top_eV": -0.11, "rev-vdW-DF2_prefactor_over_the_top_at_300_°C_per_s": "5.2e+12", "log10_rate_constant_per_s": {"rev-vdW-DF2": [8.3, 9.1, 9.7], "r²SCAN+rVV10": [8.8, 9.5, 10.0], "optB88-vdW": [7.2, 8.2, 8.9], "RPBE": [7.2, 8.2, 9.0], "range": [1.6, 1.3, 1.1], "range_without_RPBE": [1.6, 1.3, 1.1]}}, "backward": {"rev-vdW-DF2_zero_point_change_to_the_top_eV": 0.03, "rev-vdW-DF2_prefactor_over_the_top_at_300_°C_per_s": "1.8e+13", "log10_rate_constant_per_s": {"rev-vdW-DF2": [2.7, 4.6, 5.9], "r²SCAN+rVV10": [1.7, 3.8, 5.2], "optB88-vdW": [2.8, 4.6, 6.0], "RPBE": [3.3, 5.0, 6.3], "range": [1.6, 1.2, 1.1], "range_without_RPBE": [1.1, 0.8, 0.8]}}}, "in_rev-vdW-DF2": {"apart": {"cyclo[C(CH3)CH2CH2CH2CH2]*": "C to 1 Pt", "cyclo[C(CH3)CH2CH2CH2CH]*": "C to 1 Pt (×2)", "H*": "H to 3 Pt"}, "along_the_path": {"before": {"eV_against_the_top_on_the_structures_mesh": -0.53, "parting_C6–H8_Å": 1.13, "bonded": "C to 1 Pt"}, "top": {"eV_against_the_top_on_the_structures_mesh": 0.0, "parting_C6–H8_Å": 1.48, "bonded": "C to 1 Pt (×2); H to 1 Pt"}, "after": {"eV_against_the_top_on_the_structures_mesh": -0.88, "parting_C6–H8_Å": 2.76, "bonded": "C to 1 Pt (×2); H to 3 Pt"}}, "at_the_top": {"bonds_to_the_slab_Å": {"C5–Pt(s)": [2.12], "C6–Pt(s)": [2.36], "H8–Pt(s)": [1.6]}, "own_bonds_Å": {"C1–C5": 1.53, "C5–C6": 1.54, "C6–C9": 1.54, "C9–C12": 1.53, "C5–C15": 1.55, "C12–C15": 1.52}, "bader_charge_e": 0.26, "bader_charges_e": {"C1": 0.02, "C5": -0.02, "C6": -0.08, "C9": 0.04, "C12": 0.03, "C15": 0.03}, "work_function_eV": {"clean": 5.95, "with_it": 4.88}, "d_band_centre_of_the_bonded_atoms_when_clean_eV": -2.18, "largest_move_of_a_slab_atom_Å": 0.23, "wavenumbers_cm-1": "710i 71 75 92 120 202 242 271 290 345 365 428 526 580 626 777 804 821 878 901 955 971 1013 1025 1051 1094 1113 1148 1165 1205 1234 1261 1282 1293 1343 1396 1404 1413 1417 1424 2081 2690 2881 2899 2906 2940 2948 2974 2991 2996 2996", "structure_Å": "C1 0.00 0.00 2.89; H2 -0.25 0.97 2.43; H3 -0.87 -0.66 2.80; H4 0.18 0.17 3.97; C5 1.25 -0.64 2.28; C6 2.47 0.28 2.42; H7 2.17 1.27 2.81; H8 3.46 1.07 1.64; C9 3.50 -0.46 3.29; H10 3.31 -0.17 4.34; H11 4.55 -0.21 3.06; C12 3.16 -1.94 3.11; H13 3.62 -2.32 2.16; H14 3.56 -2.58 3.91; C15 1.64 -1.95 3.01; H16 1.24 -2.85 2.52; H17 1.21 -1.91 4.02; Pt(s) 0.86 -1.02 0.23; Pt(s) 3.07 0.60 0.16"}}, "run_times": ["a search for a fragment's poses with the learned potential PET-MAD (93 atoms): 846 s on 16 vCPUs (Intel Xeon).", "a search for a step's saddles with the learned potential PET-MAD (93 atoms): 1,003 s on 16 vCPUs (Intel Xeon).", "rev-vdW-DF2 search for a saddle and its ends in our DFT code, with the learned potential PET-MAD choosing the steps (93 atoms): 1,951 s on 16 vCPUs (Intel Xeon).", "rev-vdW-DF2 relaxation of a slab in our DFT code (76 atoms): 85 s on 16 vCPUs (Intel Xeon).", "rev-vdW-DF2 single point on a slab in our DFT code, with a search for lower electronic states, 3 runs (76 to 93 atoms): 26 to 1,709 s each on 16 vCPUs (AMD EPYC, Intel Xeon).", "r²SCAN+rVV10 single point on a slab in our DFT code, with a search for lower electronic states, 2 runs (76 to 93 atoms): 201 to 1,363 s each on 16 vCPUs (AMD EPYC, Intel Xeon).", "optB88-vdW single point on a slab in our DFT code, with a search for lower electronic states, 2 runs (76 to 93 atoms): 106 to 170 s each on 16 vCPUs (AMD EPYC, Intel Xeon).", "RPBE single point on a slab in our DFT code, with a search for lower electronic states, 2 runs (76 to 93 atoms): 88 to 95 s each on 16 vCPUs (AMD EPYC, Intel Xeon).", "searches for saddles and their ends with a learned potential, and not DFT (93 atoms): 20 s on one shared H100.", "rev-vdW-DF2 force constants of an adsorbate by finite differences in our DFT code, 3 runs (93 atoms): 1,197 to 2,627 s each on 16 vCPUs (AMD EPYC, Intel Xeon)."]}